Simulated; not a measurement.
{"formula": "CsNbSBr4", "space_group": "C2", "property": "band gap", "method": {"name": "HSE06, without phonons or spin–orbit coupling, but for the values that name the coupling", "program": "dft", "known_error": "We have no test on such crystals, and in our tests on other compounds of early transition metals HSE06 was usually wider than the measured gap, mostly an edge of absorption, by 0.4 to 1.0 eV."}, "notes": ["HSE06's band edges were sought on its k-mesh, at points where the ground state's bands lie at or near their edges, and where its own levels pointed to a narrower gap. So a place that symmetry doesn't fix is usually taken from those bands, and is only rough.", "Coordinates of k are in the reciprocal axes of the conventional cell."], "caution": "The crystal's structure or ground state is in some doubt; see the notes after the results.", "values": {"band_gap_eV": 2.7, "gap_type": "indirect", "valence_top_at": "near k = (0.76, 0.42, 0.12)", "conduction_bottom_at": "zone-boundary point k = (1, 0, 0)", "least_direct_gap_eV": 2.79, "least_direct_gap_at": "zone-boundary point k = (1, 0, 0)", "band_gap_with_spin_orbit_eV": 2.64}, "structure": {"cell": {"a": 11.919, "b": 5.409, "c": 7.453, "beta": 110.03}, "sites": [["Cs", "2a", 0, 0, 0], ["Nb", "2b", 0, 0.4113, 0.5], ["S", "2b", 0, 0.0142, 0.5], ["Br", "4c", 0.152, 0.5076, 0.3429], ["Br", "4c", 0.1605, 0.5091, 0.8207]], "relaxed_in": "r²SCAN+rVV10", "starting_structure": "a calculated one, made by putting other elements into a structure from the Materials Project or the Crystallography Open Database and relaxing it with the learned potential PET-OMat"}, "ground_state": {"method": "r²SCAN+rVV10", "program": "dft", "energy_above_hull_meV_per_atom": 27, "band_gap_eV": 1.97, "magnetic_order": "none"}, "notes_on_the_results": {"notes": ["The gap with spin–orbit coupling is HSE06's, less the 0.06 eV that the coupling takes from the gap in r²SCAN on this structure.", "The remaining notes are on the crystal's structure and ground state.", "The crystal's strongest bonds, judged by their lengths, formed layers before its relaxation, and now form a three-dimensional network."]}, "run_times": {"this_property": ["HSE06 single point with band energies (7 atoms, 36 k-points, bands at 4 k-points): 34 s on 16 vCPUs (Intel Xeon).", "r²SCAN single point, 2 runs (7 atoms): 11 s (36 k-points) and 16 s (200 k-points) on 4 vCPUs (Intel Xeon Platinum 8488C).", "r²SCAN single point with band energies, 4 runs (7 atoms, 36 k-points): from 6 s (bands at 15 k-points) to 11 s (bands at 88 k-points) on 4 vCPUs (Intel Xeon), summing to 32 s.", "r²SCAN+SOC single point with band energies (7 atoms, 36 k-points, with a search for the band edges over many further k-points): 16 s on 16 vCPUs (AMD EPYC).", "Together these used 17 vCPU-minutes.", "Of these, the runs added for a study of the band edges with spin–orbit coupling (methods run: r²SCAN, r²SCAN+SOC) used 8.2 vCPU-minutes.", "A calculation may also rest on runs that weren't added for it."]}}